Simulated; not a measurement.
{"formula": "V3Ge", "space_group": "Pm-3n", "property": "relaxed structure and ground state", "method": {"name": "OFR2", "program": "VASP 6.6.1", "in_general": "The crystal is relaxed with density functional theory in VASP, a plane-wave PAW code, using OFR2, a meta-GGA functional that takes the density's Laplacian in place of the orbitals' kinetic energy, with spin. DFT starts from a learned potential's guess (PET-MAD or PET-OMat) where that lies near the starting structure, and from the starting structure too where the guess goes far. A few collinear magnetic orders are tried wherever a moment survives, and the relaxation keeps the starting symmetry unless such an order lowers it. All this is at 0 K, for perfectly ordered crystals, without zero-point energy, spin–orbit coupling, a Hubbard U or long-range dispersion forces. VASP gives the energies, forces and stresses, and our own optimiser moves the atoms and the cell, with the stress corrected for the finite cutoff. In our tests 14 of 17 magnets with up to four atoms gave a result, for 4 to 38 core-hours each, and most larger ones hadn't after three hours on 16 CPUs. Its stress missed its energy's slope by enough to move the volumes of elemental H, Mn and Fe by 4 to 5%, and its forces on Zr were noisy by up to 0.08 eV/Å. Two elements that it doesn't take here converged in it to energies that seem too low by over 0.1 eV per atom, and a compound could do the same.", "caveats": ["In our tests this functional took one or more elements, which it isn't run on, to energies that seem too low by over 0.1 eV per atom. A compound could do the same."]}, "caution": "Some of these results are doubtful; see the notes after them.", "values": {"volume_Å3_per_atom": 13.12, "density_g_per_cm3": 7.13, "formation_energy_eV_per_atom": -0.363, "band_gap_eV": 0.0, "magnetic_order": "ferromagnetic", "net_spin_moment_μB_per_formula_unit": 0.19, "largest_atomic_spin_moment_μB": 0.05}, "structure": {"cell": {"a": 4.717}, "sites": [["V", "6c", 0.25, 0, 0.5], ["Ge", "2a", 0, 0, 0]], "relaxed_in": "OFR2", "starting_structure": "a measured one from the Crystallography Open Database", "before_relaxation": {"space_group": "Pm-3n", "cell": {"a": 4.775}, "sites": [["V", "6c", 0.25, 0, 0.5], ["Ge", "2a", 0, 0, 0]]}}, "measured": ["Measured at an unlisted temperature: a = 4.775 Å (Soviet Physics - Solid State (New York) 20, 2090, 1978; COD 1538974). The relaxed volume is 3.6% smaller."], "notes_on_the_results": {"notes": ["Relaxed V₃Ge: space group Pm-3n, 8 atoms in the primitive cell, 13.12 Å³ per atom, 7.13 g/cm³", "Neighbours: V has 10 V (2 at 2.36 and 8 at 2.89 Å) and 4 Ge at 2.64 Å. Ge has 12 V at 2.64 Å [icosahedron].", "Formation energy: −0.363 eV per atom, from bcc V (space group Im-3m) and Ge (space group Fd-3m).", "Magnetism: undecided, since the lowest states are too close to rank with confidence. The results here are for one of them, which is ferromagnetic, with a net moment of 0.19 μB per formula unit (μ₀M = 0.043 T). The moments within atomic spheres, whose radii are about 0.4 of each atom's shortest bond and so grow with it, are V 0.05 μB. DFT often gives a metal weak moments that the real one lacks, so these may not be real.", "This is the lowest state, but for one that is told of below, found from seven collinear starts. On the structure relaxed from parallel spins, rougher runs with fewer k-points give the states these energies in meV per V: parallel, 0; no moments, +0.7. With the full k-points, and relaxed only where that promised a gain, the best other state lies 0.3 meV per V higher.", "An earlier run with moments ended about 14 meV per atom below this state, in a state of the electrons that the final runs didn't find again. So the energy here is probably too high by about that, and the differences between the orders are in doubt and aren't counted as couplings.", "Band gap (OFR2): none, so it is a metal. The density of states at the Fermi level, averaged over about 0.1 eV, is 1.65 per eV per atom. Its spin polarisation is 7%, in favour of the minority spin."], "on_the_method": {"caveats": ["An earlier run with moments ended about 14 meV per atom below this state, in a state of the electrons that the final runs didn't find again. So the energy here is probably too high by about that, and the differences between the orders are in doubt and aren't counted as couplings."]}}, "run_times": {"this_calculation": ["VASP, OFR2 single point, 7 runs (8 atoms): from 81 s (256 k-points, light settings) to 6.6 min (500 k-points, spin-polarised) on 4 vCPUs, summing to 29 min.", "VASP, OFR2 single point, 3 runs (16 atoms, 128 k-points, spin-polarised, light settings): 4.9 to 8.1 min each on 16 vCPUs (AMD EPYC), summing to 19 min.", "The learned potential PET-OMat, finite-difference Hessian to precondition DFT's relaxation, 2 runs (8 atoms): 8 to 14 s each on 4 vCPUs (AMD EPYC).", "VASP, OFR2 relaxation, 2 runs (8 atoms, 256 k-points, spin-polarised): 23 min (5 steps) and 47 min (6 steps) on 16 vCPUs.", "VASP, OFR2 single point with band energies (8 atoms, 500 k-points, bands at 72 k-points, spin-polarised): 6.0 min on 16 vCPUs (AMD EPYC).", "Together these used 27 vCPU-hours."]}}